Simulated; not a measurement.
{"step": "Ge–H + H on an anion → bare Ge + H₂, in a cell of charge +1", "site": "a dangling bond on Ge, backed by three Ge", "place": "1.1 Å into the Ge from interface 2, Ge(001) under SiO₂", "stack": "SiO₂ on Ge(001)", "series": ["H that takes the H off one passivated site (at H99, a dangling bond on Ge, backed by three Ge) in a stack of SiO₂ on Ge(001), by that H", "the step X–H + H on an anion → bare X + H₂, in a cell of charge +1 (X is the site's own atom), at the dangling bonds in a stack of SiO₂ on Ge(001)"], "model": "The clean cell has 201 atoms and is 11.4 × 11.4 Å in the plane. It repeats 17 Å of Ge and 12 Å of amorphous SiO₂, with no vacuum. In the plane the Ge has r²SCAN's lattice constant (a = 5.677 Å). The film is one small, fully bonded network of about 2.2 g/cm³, which stands in for the glass. The channel's atoms with one, two and three bonds to O number 2, 5 and 0 at interface 1, and 2, 6 and 0 at interface 2. The cell is one of 48 networks that were annealed by switching bonds under a model of springs, with four H atoms on chosen sorts of site. The learned potential PET-MAD relaxed the lowest, and r²SCAN chose among eight for a low energy, a clean gap, a small field in the channel and a usual density. The cell was aged until 47 anneals and pushes with PET-MAD proposed nothing that r²SCAN put 0.01 eV lower. r²SCAN then relaxed its atoms and its period. A real interface has many local structures, and this is only one.", "method": "Plane-wave PAW DFT in our DFT code, with waves that fade out about a cutoff of 510 eV and end at 561, the one k-point (¼, ¼, ¼) and 0.01 eV of Gaussian smearing. A model of springs sketched routes for this step, with its possible partners and the sides from which they meet. A learned potential followed those, and proposed 3 routes. The meta-GGA r²SCAN took a single point at each one's top, and relaxed the ends of each, with all atoms free in a fixed lattice. It ran a climbing-image nudged elastic band of five inner images on 2 of them, and the one with about the lowest top is given, with a preference for the named bonds and for low ends. The screened hybrid HSE06 then relaxed that route's ends and band again. The values in the double range-separated hybrid HISS are single points on HSE06's structures. A charge's periodic images are removed by this study's own solution of Komsa and Pasquarello's model for layered dielectrics. A band edge is the bulk's in the same functional, lined up by the potential in its layer. Every functional's start, top and end were solved with a search for lower electronic states. This is one step at one site of one model, and another mechanism can be lower. The energies have no vibrations, tunnelling or temperature.", "known_errors": "Against 10 measured activation energies of H₂'s reaction with dangling bonds and of the H's loss, with zero-point terms, HSE06 was 0.35 eV off on average (16% of their size). That missed our marks, but beat predicting no change between like cases. The others' mean misses were: HISS 0.36 eV (17%), r²SCAN 0.39 eV (18%). At the Si and Ge of a channel, its barriers counted from H₂ in the gas were on average 0.33 eV too low (21%), and its energies to free an H atom 0.48 eV too high (18%). Some of the measured barriers count from H₂ dissolved in the oxide, which could move that first error by 0.1 eV (6%) either way. Those are all in Si, SiGe, SiC or SiO₂, and no other material's, passivant's or step's energy was checked. In 162 cases drawn at random, a wider search from another seed found a top over 0.1 eV lower in r²SCAN for 11, by up to 1.05 eV (65% of its barrier). In 124 cases, VASP's r²SCAN barrier on the same structures differed by 0.01 eV on average (0.9%). A site alone was relaxed once from the clean stack's structure, with no search for lower forms. ", "notes": ["In r²SCAN another route's start, with the reactants placed otherwise, lies 0.31 eV under this one's, so the barrier from there is that much higher.", "An H lies between its bonds at only one of HSE06's and r²SCAN's tops. So r²SCAN's zero-point terms may not suit the hybrids' barriers, and neither the hybrids' rates nor an isotope ratio is given.", "In HSE06 and HISS the top has a hole in the stack's own bands, or on atoms further from the site. Its energy then may depend on this thin cell, so no barrier or reaction energy uses it.", "In HSE06, HISS and r²SCAN the end has two holes in the stack's own bands, or on atoms further from the site. Its energy then may depend on this thin cell, so no barrier or reaction energy uses it."], "conventions": "The reaction energy is the end's less the start's. Each is this route's own local minimum, with the reactants or the products side by side, and their lowest form can lie well under it. Atoms keep their numbers in the clean stack, but for added ones and the site's own H, which follow those, and z runs across the layers. Each near atom is given in one periodic image, so a bond may cross the cell's edge. An IAO charge is an atom's charge in our DFT code's intrinsic atomic orbitals. This thin cell's gap is wider than the bulk's, so it can hold a carrier on atoms that it would leave in a thick layer.", "bonds_in_HSE06": {"broken": ["Ge2–H202", "O156–H203"], "formed": ["H202–H203"]}, "barrier_eV": {"r²SCAN": 0.57}, "eV over the neutral dangling bond alone, H₂ in the gas and a hole at the valence edge of Ge": {"start": {"HSE06": -0.18, "HISS": -0.45, "r²SCAN": 0.13}, "top": {"r²SCAN": 0.7}}, "paths": {"HSE06": {"note": "These energies are of the electronic state that the band followed. With the atoms unmoved, the search for lower states lowered the top by 0.17 eV. Only the start, top and end were searched.", "distance_along_it_angstrom": [0.0, 0.9, 2.0, 2.99, 4.39, 5.33, 6.16], "uncorrected_energy_eV": [0.0], "lengths_angstrom": {"Ge2–H202": [1.55, 1.79, 2.23, 2.82, 3.62, 3.73, 3.74], "O156–H203": [0.98, 1.51, 2.21, 2.51, 3.3, 3.88, 3.95], "H202–H203": [1.65, 0.86, 0.77, 0.75, 0.75, 0.75, 0.75]}}, "r²SCAN": {"distance_along_it_angstrom": [0.0, 0.86, 1.94, 3.09, 4.3, 5.43, 6.14], "uncorrected_energy_eV": [0.0, 0.62, 0.55, 0.53, 0.17, 0.1, 0.09], "lengths_angstrom": {"Ge2–H202": [1.55, 1.81, 2.26, 2.89, 3.08, 3.62, 4.01], "O156–H203": [0.98, 1.55, 2.19, 2.49, 2.78, 3.37, 3.9], "H202–H203": [1.62, 0.85, 0.76, 0.75, 0.74, 0.74, 0.74]}}}, "hydrogen's_vibrations_in_r²SCAN": {"moving_atoms_with_all_others_held": ["H202", "H203"], "harmonic_modes_per_cm": {"start": [378, 506, 620, 1167, 1965, 3275], "top": ["156i", 339, 695, 943, 1233, 2682], "end": ["94i", 51, 94, 126, 269, 4395]}, "zero_point_energy_to_add_eV": {"barrier": {"H": -0.125, "D": -0.089}, "reverse_barrier": {"H": 0.059, "D": 0.042}, "reaction_energy": {"H": -0.185, "D": -0.131}}}, "rates": {"about": "Estimates as (kT/h) exp(−barrier/kT), with any zero-point term above, and with no entropy or tunnelling. They are for atoms that already lie as at that end, so the supply of a reactant isn't in them. A barrier under 0.15 eV has none, nor has a path with no top between its ends, or an end that is held or that lies over a dip. The isotope ratio is from the harmonic partition functions of the modes above. An error of 0.1 eV is a factor of 18 at 125 °C, and of 6 at 400 °C.", "forward at 125 °C": {"log10_per_second": {"r²SCAN": 7.3}}, "forward at 400 °C": {"log10_per_second": {"r²SCAN": 9.8}}}, "electrons_in_HSE06": {"gap of Ge, eV": 0.67, "start": {"iao_charges": {"H202": -0.09, "H203": 0.42, "Ge2": 0.09, "O156": -0.74}}, "top": {"iao_charges": {"H202": 0.0, "H203": 0.0, "Ge2": 0.11, "O156": -0.92}, "hirshfeld_spins": {"Ge2": 0.46, "Ge12": 0.07}}, "end": {"iao_charges": {"H202": 0.01, "H203": -0.01, "Ge2": 0.04, "O156": -0.92}}}, "ends_in_HSE06": {"start": [{"atom": "H202", "bonds_angstrom": {"Ge2": 1.548}}, {"atom": "H203", "bonds_angstrom": {"O156": 0.978}}, {"atom": "Ge2", "bonds_angstrom": {"H202": 1.548, "Ge12": 2.441, "Ge13": 2.444, "Ge1": 2.47}, "bond_angles_degrees": [102.7, 106.3, 107.3, 107.5, 115.4, 116.7]}, {"atom": "O156", "bonds_angstrom": {"H203": 0.978, "Si116": 1.755, "Si122": 1.779}, "bond_angles_degrees": [112.9, 115.4, 128.2]}], "end": [{"atom": "H202", "bonds_angstrom": {"H203": 0.746}}, {"atom": "H203", "bonds_angstrom": {"H202": 0.746}}, {"atom": "Ge2", "bonds_angstrom": {"Ge12": 2.551, "Ge13": 2.556, "Ge1": 2.577}, "bond_angles_degrees": [88.1, 89.0, 93.3]}, {"atom": "O156", "bonds_angstrom": {"Si116": 1.623, "Si122": 1.635}, "bond_angles_degrees": [129.1]}]}, "near_atoms_in_HSE06_angstrom": {"start": {"H203": [2.9, -0.8, 0.94], "H202": [1.63, -0.59, 1.97], "O143": [-3.33, -0.03, -0.87], "O187": [-0.15, 2.74, 2.11], "O151": [1.68, 0.68, -3.11], "O182": [-0.42, 2.42, -2.79], "Ge2": [1.34, -0.92, 3.45], "O191": [-0.58, -3.33, 1.8], "O156": [3.79, -0.71, 0.54], "O162": [2.88, -1.44, -2.11], "O159": [0.68, -1.73, -3.5], "O135": [3.94, 1.61, -0.89], "Ge1": [-0.32, -2.76, 3.47], "Si116": [4.38, 0.94, 0.51], "Si127": [-4.33, -0.49, 0.31], "O165": [3.71, 1.52, 1.85], "Ge12": [0.42, 0.91, 4.78], "O178": [3.87, -3.16, -0.49], "Si123": [3.59, -2.89, -2.09], "Si122": [4.74, -2.22, 0.46], "Ge9": [-2.24, -1.83, 4.67], "O183": [-5.4, 0.7, 0.66], "O186": [-5.28, -1.71, -0.24], "Ge13": [3.19, -1.85, 4.74], "O148": [4.96, -2.67, 1.95], "Ge17": [-0.95, -0.45, 6.24], "Ge18": [1.93, -3.31, 6.25]}, "top, those over 0.1 Å from the start": {"H203": [0.0, 0.0, 0.0], "H202": [-0.08, -0.74, -0.08], "Ge2": [1.38, -0.81, 3.35], "Si116": [4.3, 0.83, 0.52], "O165": [3.71, 1.63, 1.82], "Ge12": [0.46, 1.0, 4.78], "Si122": [4.63, -2.08, 0.51], "Ge13": [3.11, -1.79, 4.77], "Ge17": [-0.88, -0.48, 6.17]}, "end, those over 0.1 Å from the start": {"H203": [0.04, 0.05, -0.29], "H202": [-0.27, -0.62, -0.36], "Ge2": [1.54, -0.71, 2.92], "Ge1": [-0.13, -2.61, 3.37], "Si116": [4.34, 0.82, 0.51], "O165": [3.75, 1.61, 1.8], "Ge12": [0.55, 0.79, 4.73], "Si122": [4.68, -2.1, 0.5], "Ge13": [3.07, -1.75, 4.68]}}, "other_routes_in_r²SCAN": ["Its top lies 0.12 eV over the given one's."], "run_times": ["r²SCAN relaxation in our DFT code (201 atoms): 65 s on 16 vCPUs (AMD EPYC).", "r²SCAN single point with a search for lower states in our DFT code, 5 runs (200 to 202 atoms): 143 to 398 s each on 16 vCPUs (AMD EPYC, AMD EPYC 9755, Intel Xeon).", "sketches of the reaction's routes from a model of springs: 4 s on 2 vCPUs (AMD EPYC).", "searches for saddles and their ends with a learned potential, and not DFT (202 atoms): 21 s on one shared H100.", "r²SCAN single point in our DFT code, 3 runs (202 atoms): 69 to 101 s each on 16 vCPUs (AMD EPYC, Intel Xeon).", "r²SCAN relaxation of a reaction's end in our DFT code, 7 runs (200 to 202 atoms): 123 to 1,055 s each on 16 vCPUs (AMD EPYC, Intel Xeon).", "r²SCAN elastic band in our DFT code, 2 runs (202 atoms): 1,651 to 2,446 s each on 16 vCPUs (AMD EPYC).", "HSE06 relaxation in our DFT code (201 atoms): 404 s on 16 vCPUs (AMD EPYC).", "HSE06 single point with a search for lower states in our DFT code (201 atoms): 45 s on one H200.", "HSE06 relaxation of a reaction's end in our DFT code, 2 runs (202 atoms): 649 to 795 s each on 16 vCPUs (Intel Xeon, Intel Xeon 6975P-C).", "HSE06 elastic band in our DFT code (202 atoms): 5,821 s on 32 vCPUs (AMD EPYC).", "HSE06 single point with a search for lower states in our DFT code, 4 runs (200 to 202 atoms): 40 to 43 s each on one H100.", "HSE06 relaxation of a reaction's end in our DFT code (200 atoms): 579 s on 32 vCPUs (Intel Xeon).", "HISS single point with a search for lower states in our DFT code, 4 runs (200 to 202 atoms): 54 to 82 s each on one H100.", "HISS single point with a search for lower states in our DFT code (201 atoms): 64 s on one H200.", "r²SCAN displacements of hydrogen in our DFT code, 3 runs (202 atoms): 746 to 1,869 s each on 16 vCPUs (AMD EPYC, Intel Xeon)."]}